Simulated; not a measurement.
{"formula": "Sc3Zr5", "space_group": "Pmm2", "property": "relaxed structure and formation energy", "method": {"name": "r²SCAN", "program": "dft", "known_error": "On alloys and other crystals with few anions or none in our tests, it missed measured formation enthalpies by 0.05 eV per atom and volumes by 1.5% on average. Its competing phases and elements may have used any of our builds. Put on one zero, their energies agreed within 0.13 meV per atom in nine of ten, but about one magnetic run in fifty ended in another state."}, "notes": ["A learned potential took the relaxation's first steps, and DFT finished it. No distortion of lower symmetry was looked for, except any that an order of spins or orbitals brings, so the crystal may be unstable against one.", "The hull is built from a list of measured and predicted phases of these elements, in the same method. Most of those were relaxed by a learned potential and then loosely by DFT, which in a few left the potential's cell as it was.", "In our tests the cohesive energies of 22 transition metals missed by 0.4 eV per atom on average, and a compound carries its elements' errors in proportion.", "The states at the Fermi level are averaged over about 0.1 eV.", "A label such as Sc1 counts that element's sites, in the structure's order.", "The formation energy is relative to hcp Sc (ferromagnetic in r²SCAN, unlike the real metal; the moments lower that metal by about 40 meV per Sc atom) and ω-Zr (lower in r²SCAN than its usual form).", "Our list of phases has no other structure of this formula, so none was compared.", "r²SCAN can give a metal moments that are too large, or that the real one lacks, and can choose the wrong order."], "structure": {"cell": {"a": 3.248, "b": 5.171, "c": 11.376}, "sites": [["Sc", "1a", 0, 0, 0], ["Sc", "1b", 0, 0.5, 0.1668], ["Sc", "1c", 0.5, 0, 0.2608], ["Zr", "1a", 0, 0, 0.5047], ["Zr", "1b", 0, 0.5, 0.6681], ["Zr", "1c", 0.5, 0, 0.7517], ["Zr", "1d", 0.5, 0.5, 0.4236], ["Zr", "1d", 0.5, 0.5, 0.914]], "relaxed_in": "r²SCAN", "before_relaxation": {"source": "a calculated one from the Alexandria database", "space_group": "Pmm2", "cell": {"a": 3.241, "b": 5.15, "c": 11.342}, "sites": [["Sc", "1a", 0, 0, 0], ["Sc", "1b", 0, 0.5, 0.1663], ["Sc", "1c", 0.5, 0, 0.259], ["Zr", "1a", 0, 0, 0.5041], ["Zr", "1b", 0, 0.5, 0.6675], ["Zr", "1c", 0.5, 0, 0.7518], ["Zr", "1d", 0.5, 0.5, 0.4228], ["Zr", "1d", 0.5, 0.5, 0.9134]]}}, "values": {"formation_energy_eV_per_atom": 0.007, "energy_above_hull_meV_per_atom": 21, "cohesive_energy_eV_per_atom": 5.06, "band_gap_eV": 0.0, "states_at_fermi_level_per_eV_per_atom": 0.8, "unenhanced_sommerfeld_coefficient_mJ_per_K2_per_mol_of_atoms": 1.89, "density_g_per_cm3": 5.14, "volume_Å3_per_atom": 23.88, "magnetic_order": "antiferromagnetic", "kind_of_order_is_decided_in_this_method": true, "net_moment_μB_per_formula_unit": 0.0, "dimensions_of_bonding": 3, "is_polar": true, "nearest_neighbours_Å": {"Sc–Zr": 3.18, "Zr–Zr": 3.18, "Sc–Sc": 3.21}, "neighbours": {"Sc1": "6 Zr (4 at 3.21 and 2 at 3.26 Å) and 6 Sc (2 at 3.21, 2 at 3.25 and 2 at 3.38 Å) [anticuboctahedron]", "Sc2": "8 Sc (2 at 3.21, 4 at 3.23 and 2 at 3.25 Å) and 4 Zr (2 at 3.30 and 2 at 3.34 Å) [anticuboctahedron]", "Sc3": "4 Zr (2 at 3.18 and 2 at 3.21 Å) and 8 Sc (4 at 3.23, 2 at 3.25 and 2 at 3.38 Å) [anticuboctahedron]", "Zr1 and Zr3": "10 Zr at 3.18 to 3.25 Å and 2 Sc at 3.21 to 3.26 Å [anticuboctahedron]", "Zr2": "12 Zr at 3.18 to 3.25 Å [anticuboctahedron]", "Zr4": "4 Sc (2 at 3.18 and 2 at 3.34 Å) and 8 Zr (4 at 3.19, 2 at 3.22 and 2 at 3.25 Å) [anticuboctahedron]", "Zr5": "6 Zr (2 at 3.18, 2 at 3.23 and 2 at 3.25 Å) and 6 Sc (4 at 3.21 and 2 at 3.30 Å) [anticuboctahedron]"}, "lowest_mixture_of_other_formulas": [{"formula": "ScZr8", "space_group": "P6/mmm", "share_of_atoms": 0.703, "formation_energy_eV_per_atom": -0.02, "structure_is_by_analogy": true}, {"formula": "Sc", "share_of_atoms": 0.297}], "energy_above_that_mixture_meV_per_atom": 21}, "notes_on_the_results": {"notes": ["The relaxed crystal is itself among the listed phases, one from Alexandria."]}, "run_times": {"relaxation_and_ground_state": ["The learned potential PET-MAD, first guess at the structure, which DFT may not use (8 atoms): 10 s on 4 vCPUs (AMD EPYC).", "r²SCAN single point, 5 runs (8 atoms): from 10 s (160 k-points, light settings) to 49 s (160 k-points, spin-polarised, light settings) on 4 vCPUs (AMD EPYC), summing to 2.2 min.", "r²SCAN single point, 8 runs (spin-polarised): from 26 s to 85 s (both of those: 16 atoms, 80 k-points, light settings) on 16 vCPUs (AMD EPYC), summing to 6.3 min.", "r²SCAN relaxation (8 atoms, 216 k-points, spin-polarised, 5 steps): 27 s on 16 vCPUs (AMD EPYC).", "r²SCAN single point with band energies (16 atoms, 256 k-points, bands at 132 k-points, spin-polarised): 1.8 min on 16 vCPUs (AMD EPYC).", "Together these used 2.5 vCPU-hours."]}}